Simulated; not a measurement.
{"formula": "ZrCo4As2", "space_group": "P4_2/mnm", "property": "magnetocrystalline anisotropy and orbital moments", "method": {"name": "r²SCAN with spin–orbit coupling, in the projected form, by second variation, summed by tetrahedra, without the spins' canting", "program": "dft", "known_error": "On 20 ferromagnetic metals in our tests, given their measured structures and orders, it had the measured easy direction for 16 and the anisotropy constant within a factor of two for 10, but another order can reverse its sign. r²SCAN has no unique form for spins that can tilt. On 60 random magnets with small cells, in the DFT code but with smearing, older PAW data and coarser k-meshes, the spin–orbit part in its multicollinear form, which we trust less, differed from the projected form's by a median of 21%, and had the other sign for 6."}, "notes": ["The anisotropy is for 0 K, and includes the dipolar energy. We haven't tested the orbital moments against measurements.", "The remaining notes are on the crystal's structure and ground state.", "r²SCAN puts the magnetic metals Cr, Fe and Co too low in energy beside many of their compounds, so one that has been made can seem unstable, most of all where that element is among its competing phases.", "r²SCAN can give a metal moments that are too large, or that the real one lacks, and can choose the wrong order."], "caution": "The crystal's structure or ground state is in some doubt; see the notes after the results.", "structure": {"cell": {"a": 7.036, "c": 3.762}, "sites": [["Zr", "2a", 0, 0, 0], ["Co", "8i", 0.1495, 0.5891, 0], ["As", "4f", 0.2856, 0.2856, 0]], "relaxed_in": "r²SCAN", "starting_structure": "a calculated one, made by putting other elements into a structure from the Materials Project or the Crystallography Open Database and relaxing it with the learned potential PET-OMat"}, "values": {"anisotropy_constant_MJ_per_m3": 0.32, "anisotropy_energy_meV_per_magnetic_atom": 0.046, "easy_axis": "c", "hard_axis": "[1 −1 0]", "direction_is_clear_of_the_k_point_error": true, "orbital_moments_μB": {"spins along c": {"Co": 0.072}, "spins along [110]": {"Co": 0.067}}}, "ground_state": {"method": "r²SCAN", "program": "dft", "energy_above_hull_meV_per_atom": 41, "magnetic_order": "antiferromagnetic"}, "notes_on_the_results": {"notes": ["In the calculated order, spins are parallel out to 2.56 Å, and opposed in half of the Co–Co pairs at 2.60 Å and in none at 3.76 Å. The real crystal's pattern can be another.", "Spin–orbit coupling is added to the collinear state by second variation. In r²SCAN the spin moments within atomic spheres are Co ±1.57 and ±1.53 μB.", "The easiest direction is c. Spins along [110] cost 0.046 meV per magnetic atom more, and along [1 −1 0], the hardest, 0.107. The barrier between the first two is K = 0.318 MJ/m³, to within about 0.028 from the k-points and how they are summed. The order has less symmetry than the crystal, and these directions are for one of its domains.", "In meV per magnetic atom, the energy along [110] less that along c is made of +0.052 from spin–orbit coupling in second variation with smearing, −0.008 from removing the smearing and +0.002 from the dipolar fields between the atoms (without a sample's shape). Half the change in each element's spin–orbit energy is Zr +0.016, Co +0.036, As +0.001. That splits what two elements cause together equally between them, and would add up to the first part if second order were exact.", "Orbital moments are means over a site's atoms, projected on orthogonalised (Löwdin) atomic orbitals, in second variation, and positive where parallel to the atom's spin.", "The dipolar part is summed over the spin density of the run without spin–orbit coupling. It leaves out each atom's field on itself, taking an atom to be all the points that lie nearest to it. With touching spheres as the atoms, it would be +0.003 meV per magnetic atom, in place of +0.002.", "In its projected form, r²SCAN sees the spin density only along the direction that is being tested, so a tilt of the spins away from that direction has no exchange field. Symmetry lets the spins cant when they lie along some of these directions. The projected form leaves out the energy of that canting, which can exceed the whole anisotropy, and reverse its sign.", "The finest k-mesh has 864 points. The directions' energies are summed on it by tetrahedra, which have no smearing but converge more slowly with the k-mesh. The density, the spin and orbital moments and the elements' shares have a Gaussian smearing of 0.1 eV. The PAW data and the cutoff, of 561 eV, are the defaults of the DFT code.", "The remaining notes are on the crystal's structure and ground state.", "In its magnetic order, a distortion strains the crystal by up to 0.8% and shifts atoms by up to 0.02 Å, which is averaged out in the structure that is given."]}, "run_times": {"this_property": ["r²SCAN single point (28 atoms, 108 k-points, spin-polarised): 34 s on 16 vCPUs (Intel Xeon).", "NumPy and SciPy, dipolar sum over the spin density: 9 s on 16 vCPUs (Intel Xeon).", "r²SCAN single point with force-theorem magnetic anisotropy, continued from the converged state (28 atoms, 108 k-points, 864-point k-mesh for the non-self-consistent bands, spin-polarised): 6.9 min on 16 vCPUs (Intel Xeon).", "Together these used 2.0 vCPU-hours."]}}